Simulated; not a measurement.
{"formula": "V2O5", "space_group": "Pmmn", "property": "vacancy", "of": {"defect": "V vacancy", "charge": 0}, "method": {"name": "r²SCAN+rVV10 supercell, relaxed in a fixed cell", "program": "dft", "known_error": "In 25 pure metals the vacancy's energy was 0.3 eV from the measured one on average and up to 1.1 eV off, and five vacancies other than O's in compounds with a gap were 0.2 to 1.1 eV too low; no alloy or metallic compound was checked, and of magnetic compounds only two oxides, whose O vacancies were 0.3 and 0.9 eV too high."}, "notes": ["It is in a supercell of 112 atoms that repeats every 11.0 Å.", "In the compound the chemical potential of V is at most its element's, and wherever it is lower, the vacancy costs less by as much.", "Only the neutral defect was calculated, though in a crystal with a gap a charged one may cost less.", "The remaining notes are on the crystal's structure and ground state.", "A real form can lie above another if it is made at high pressure or temperature. DFT can also misrank two forms, as r²SCAN puts rutile above anatase, and hcp Co above bcc.", "In our tests on thirteen oxides of pentavalent V, the gap in r²SCAN was from 13% narrower than the measured one to 30% wider, and more often wider."], "caution": "The crystal's structure or ground state is in some doubt; see the notes after the results.", "structure": {"origin_choice": 2, "cell": {"a": 3.535, "b": 11.564, "c": 4.222}, "sites": [["V", "4e", 0.25, 0.1018, 0.1118], ["O", "2a", 0.25, 0.25, 1.0064], ["O", "4e", 0.25, 0.1032, 0.4852], ["O", "4e", 0.25, 0.5687, 0.9962]], "relaxed_in": "r²SCAN+rVV10", "starting_structure": "a measured one from the Crystallography Open Database"}, "values": {"formation_energy_with_its_atom_put_in_its_element_eV": 11.52, "the_same_with_no_atom_moved_eV": 16.37, "element_as": "bcc V (space group Im-3m)", "change_of_net_moment_muB": 1.0}, "ground_state": {"method": "r²SCAN+rVV10", "program": "dft", "energy_above_hull_meV_per_atom": 13, "magnetic_order": "none"}, "notes_on_the_results": {"notes": ["Relaxing moves the nearest atoms: 4 O by between 0.57 Å inwards and 0.07 Å outwards. That counts only the distance from the site, and the whole move is up to 1.78 Å. The distances that shorten by 0.4 Å or more, to under 3.6 Å, are 1 O–O from 2.64 to 1.29 Å, 1 O–O from 2.72 to 1.43 Å, 1 O–V from 3.87 to 2.91 Å, 1 O–V from 3.76 to 3.04 Å, 1 O–V from 3.89 to 3.29 Å, 1 O–V from 3.95 to 3.52 Å and 5 more, which may include new bonds.", "The crystal's gap in r²SCAN+rVV10 is 2.05 eV, and the vacancy leaves 1.0 empty states in it, about 1.5 eV above the valence band.", "A learned potential (PET-OMat) gave DFT its first guess. It also pushed the atoms around this vacancy to look for other minima, and the lowest that it reached in that way led DFT to the form that counts. Such a search can miss a still lower one. Six further starting structures for DFT had a new bond or two between the vacancy's anions. Those gave no clearly lower form. Also relaxed: the same site from a starting structure with bonded anions, 0.17 eV higher (its largest move is O's 1.69 Å and its shortest new contact is O–O at 1.18 Å); the same site from its first guess, 0.44 eV higher (its largest move is O's 1.14 Å and its shortest new contact is O–O at 1.20 Å); the same site from a starting structure with bonded anions, 1.31 eV higher (its largest move is O's 1.18 Å, its shortest new contact is O–O at 1.26 Å and its highest filled level lies about 1.4 eV above the valence band); the same site from a starting structure with bonded anions, 1.52 eV higher; the same site from a starting structure with bonded anions, 2.11 eV higher.", "The remaining notes are on the crystal's structure and ground state.", "The crystal lies 13 meV per atom above another structure of this formula, one from our own calculations in space group P4/n."]}, "run_times": {"this_property": ["The learned potential PET-OMat, relaxations of a supercell with a vacancy (111 atoms, 1 defect position): 4.6 min on 16 vCPUs (Intel Xeon).", "r²SCAN+rVV10 relaxation in a fixed cell, 19 runs (4 k-points): from 45 s (112 atoms, 6 steps) to 3.3 min (111 atoms, spin-polarised, 15 steps) on 16 vCPUs (AMD EPYC), summing to 37 min.", "r²SCAN+rVV10 single point, 20 runs (111 atoms, spin-polarised): from 35 s (4 k-points) to 4.2 min (16 k-points) on 16 vCPUs, summing to 20 min.", "r²SCAN+rVV10 single point, 2 runs (14 atoms): 8 s (128 k-points) and 10 s (32 k-points) on 4 vCPUs (AMD EPYC).", "Together these used 17 vCPU-hours.", "Its runs, timed or not, include those on the perfect crystal, but not any shared ones behind its element's energy."]}}